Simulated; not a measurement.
{"formula": "CaIn4Bi2", "space_group": "P2_1/c", "property": "relaxed structure and formation energy", "method": {"name": "r²SCAN+rVV10", "program": "dft"}, "notes": ["DFT took every step of the relaxation. No distortion of lower symmetry was looked for, except any that an order of spins or orbitals brings, so the crystal may be unstable against one.", "The values with spin–orbit coupling rest on a further run, with no atom moved. All the others leave it out.", "The hull is built from a list of measured and predicted phases of these elements, in the same method. Most of those were relaxed by a learned potential and then loosely by DFT, which in a few left the potential's cell as it was.", "Without spin–orbit coupling, which lowers free atoms of Tl, Pb, Bi and Po, the cohesive energy is too high.", "The states at the Fermi level are averaged over about 0.1 eV.", "A label such as In1 counts that element's sites, in the structure's order.", "The formation energy is relative to fcc Ca, fcc In and rhombohedral Bi.", "Our list of phases has no other structure of this formula, so none was compared."], "caution": "Some of these results are doubtful; see the notes after them.", "values": {"formation_energy_eV_per_atom": -0.185, "energy_above_hull_meV_per_atom": 114, "cohesive_energy_eV_per_atom": 2.74, "band_gap_eV": 0.0, "states_at_fermi_level_per_eV_per_atom": 0.34, "unenhanced_sommerfeld_coefficient_mJ_per_K2_per_mol_of_atoms": 0.8, "density_g_per_cm3": 7.34, "volume_Å3_per_atom": 29.66, "magnetic_order": "none", "formation_energy_with_spin_orbit_eV_per_atom": -0.183, "band_gap_with_spin_orbit_eV": 0.0, "states_at_fermi_level_with_spin_orbit_per_eV_per_atom": 0.37, "dimensions_of_bonding": 3, "is_polar": false, "nearest_neighbours_Å": {"In–In": 2.92, "In–Bi": 3.08, "Ca–Bi": 3.19}, "neighbours": {"Ca": "4 Bi (2 at 3.19 and 2 at 3.47 Å) and 6 In (2 at 3.35, 2 at 3.51 and 2 at 3.66 Å)", "In1": "5 In at 2.92 to 3.56 Å, 3 Bi (1 at 3.21, 1 at 3.63 and 1 at 3.79 Å) and 2 Ca at 3.35 and 3.51 Å", "In2": "3 In (1 at 2.92, 1 at 2.94 and 1 at 3.26 Å), 3 Bi (1 at 3.08, 1 at 3.31 and 1 at 3.63 Å) and 1 Ca at 3.66 Å", "Bi": "6 In at 3.08 to 3.79 Å, 1 Bi at 3.12 Å and 2 Ca at 3.19 and 3.47 Å"}, "lowest_mixture_of_other_formulas": [{"formula": "In", "share_of_atoms": 0.4}, {"formula": "Ca5In2Bi6", "space_group": "Pbam", "share_of_atoms": 0.371, "formation_energy_eV_per_atom": -0.781, "structure_is_by_analogy": true}, {"formula": "InBi", "space_group": "F-43m", "share_of_atoms": 0.229, "formation_energy_eV_per_atom": -0.04, "structure_is_from": "the Materials Project"}], "energy_above_that_mixture_meV_per_atom": 114}, "structure": {"cell": {"a": 6.653, "b": 11.43, "c": 7.043, "beta": 129.16}, "sites": [["Ca", "2a", 0, 0, 0], ["In", "4e", 0.0479, 0.226, 0.3643], ["In", "4e", 0.4931, 0.677, 0.5538], ["Bi", "4e", 0.3302, 0.523, 0.0778]], "relaxed_in": "r²SCAN+rVV10", "before_relaxation": {"source": "a calculated one from the Alexandria database", "space_group": "P2_1/c", "cell": {"a": 6.348, "b": 11.894, "c": 6.255, "beta": 116.24}, "sites": [["Ca", "2a", 0, 0, 0], ["In", "4e", 0.042, 0.2188, 0.4227], ["In", "4e", 0.4629, 0.7099, 0.557], ["Bi", "4e", 0.32, 0.5134, 0.1172]]}}, "notes_on_the_results": {"notes": ["The crystal's relaxation moved far from the starting structure.", "Started from a learned potential's guess instead, DFT relaxes the crystal into another form, which isn't clearly lower.", "The InBi in the mixture lies 13 meV per atom below a measured form, which is in space group P4/nmm (COD 9008957).", "No moments survive from a start with parallel spins."], "on_the_method": {"known_error": "On compounds with a large volume per atom in our tests, it missed measured formation enthalpies by 0.06 eV per atom and volumes by 1.7% on average. Its competing phases and elements may have used any of our builds. Put on one zero, their energies agreed within 0.13 meV per atom in nine of ten, but about one magnetic run in fifty ended in another state."}}, "run_times": {"relaxation_and_ground_state": ["The learned potential PET-MAD, first guess at the structure, which DFT may not use (14 atoms): 16 s on 4 vCPUs (Intel Xeon).", "r²SCAN+rVV10 single point, 2 runs (14 atoms, spin-polarised): 18 s (20 k-points) and 21 s (24 k-points) on 4 vCPUs (AMD EPYC).", "r²SCAN+rVV10 single point, 15 runs: from 7 s (14 atoms, 80 k-points, light settings) to 25 s (28 atoms, 48 k-points, spin-polarised, light settings) on 16 vCPUs, summing to 3.7 min.", "r²SCAN+rVV10 relaxation, 6 runs (14 atoms): from 11 s (40 k-points, 8 steps) to 81 s (108 k-points, 19 steps) on 16 vCPUs, summing to 4.7 min.", "r²SCAN+rVV10 single point with band energies (14 atoms, 126 k-points, bands at 204 k-points): 76 s on 16 vCPUs (Intel Xeon).", "r²SCAN+rVV10 single point with density of states (14 atoms, 48 k-points, 384-point k-mesh for the density of states): 13 s on 16 vCPUs (AMD EPYC).", "r²SCAN+rVV10+SOC single point with density of states (14 atoms, 48 k-points, 384-point k-mesh for the density of states): 87 s on 16 vCPUs (Intel Xeon).", "Together these used 3.1 vCPU-hours."]}}